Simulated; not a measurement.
{"material": "amorphous SiO₂/largely crystalline HfO₂ with an oxide layer of 50% Bi and 50% Sn, at 3.6×10¹⁴ cations/cm²", "family": "thinner and thicker dipole layers between amorphous silica and largely crystalline hafnia", "design": {"dopant": "Bi", "codopant": "Sn", "share": 50, "cations": 4}, "added_cations_1e14_per_cm2": {"Bi": 1.81, "Sn": 1.81}, "method": "Learned potentials made this structure. NEP89 quenched the two films, and PET-MAD relaxed them, and then, with every mass set to 25 u, melted the middle of the stack at 5000 K, held it at 3200 K for 4.5 ps, cooled it to 1400 K in 9 ps and then to 100 K, and relaxed it. r²SCAN at 500 eV (PAW, Γ point, dipole correction) then relaxed it for up to 12 steps, towards 0.12 eV/Å. Atoms tagged 0 stayed where the potentials put them, and those tagged 2 moved as one body. The undoped stacks' and crystalline oxides' values were calculated beforehand in the DFT code, with the same PAW files. A threshold shift is the vacuum step of a blank, which is the same stack with a layer of HfO₂, less this stack's. The blank's layer has as many cations as this one. What HSE06 adds to the blank is taken from a blank with eight. No cell was tested for whether bonds still join the silica to the hafnia.", "check_against_measurements": "At this dose the method failed its check. With La, Al and Y, mean shifts from the blank were 0.165 V off, where predicting no shift gives 0.166, though the three came out in the measured order. From the stack with no layer, which wasn't the check's zero, they were 0.05 V off. The measured values were interpolated or scaled from other doses, and the other elements and quantities are unchecked at this one. No measured shift was compared for Bi. No measured shift was compared for Sn.", "limits": "There is no silicon channel, gate metal or fixed charge, and the layer was put at the interface by hand. The potentials have no explicit long-range electrostatics. PET-MAD's energies favour large dipoles more than r²SCAN's do, so it probably exaggerates differences between layers. The slab's free faces can set its gap. The melt's height is fixed by an assumed volume for each oxide, which the added thickness mostly repeats.", "note": "This is one small glass. Its step scatters from glass to glass by 0.6 to 1.2 V, depending on the layer, so only the mean of many is a prediction. A state's shares are as the DFT code divides it among the atoms, and another division would give other shares.", "zero_of_the_shifts": "The blank only adds HfO₂ to HfO₂, which should shift nothing, yet its vacuum step lies 0.21 ± 0.05 V from that of the stack with no layer, for an unknown cause. So the zero of these shifts is unsure by about that much, and those from the blank were mostly more negative than the measured ones. This layer's mean shift is negative from the blank and positive from the stack with no layer, so the calculation doesn't show which way it moves a threshold.", "threshold_shift_of_all_cells_V": {"mean": -0.192, "standard_error": 0.061, "cells": 123, "mean_from_the_stack_with_no_layer": 0.01}, "r2SCAN": {"vacuum_step_hafnia_less_silica_eV": -1.135, "slab_gap_eV": 3.547, "highest_filled_state_shares": {"O": 0.96, "Si": 0.0, "Hf": 0.03, "Sn": 0.01, "Bi": 0.0}, "lowest_empty_state_shares": {"O": 0.54, "Si": 0.04, "Hf": 0.07, "Sn": 0.3, "Bi": 0.05}, "threshold_shift_V": -0.703, "largest_force_left_eV_per_angstrom": 0.33, "dopants": {"Bi": {"effective_coordination_number": 3.46, "oxygen_bond_angstrom": 2.175, "share_of_its_oxygens_on_Si": 0.14, "share_of_its_oxygens_on_Hf": 0.86}, "Sn": {"effective_coordination_number": 4.71, "oxygen_bond_angstrom": 2.012, "share_of_its_oxygens_on_Si": 0.3, "share_of_its_oxygens_on_Hf": 0.8}}, "Si_O_Si_bridges": 45, "oxygens_on_one_Si": 6, "O_O_bonds": 0}, "structure_from_the_learned_potentials": {"cell_angstrom": [10.5, 10.5, 28.0], "elements": "O Si Si O O Si Si O O Si O O O O O O Si Si O O O O O Si O O O O O Si O O Si Si Si O O O O O Si O Si O O Si O Si O O O O O O Si Si Si O Si O Si O O O O O Si Si Si O O O O O O O Hf O O Hf Hf O Hf O Hf O O Hf O O O Hf O O Hf O Hf O O Hf O O O O Hf O O O Hf Hf O O O Hf O Hf O Hf O O O Hf O Hf O Hf O O O Hf O O Hf O O Hf O Hf O O O Hf O O Sn O Sn O O O Bi O O O Bi", "tags": "01110110100100100000110011110000010110001101001101000110001101001101100012212112121121211212222111121122221221122221211121122112121112212211212211111111111", "positions_angstrom": [[3.617, 1.126, 7.363], [0.399, 1.273, 11.419], [8.208, 0.95, 11.995], [8.184, 0.74, 10.366], [2.63, 7.328, 5.537], [6.95, 5.788, 11.694], [3.199, 1.574, 11.448], [6.095, 4.151, 5.774], [6.823, 6.747, 12.979], [1.507, 3.139, 6.159], [9.418, 0.23, 5.99], [1.855, 8.438, 9.822], [2.141, 4.634, 5.92], [0.182, 6.115, 5.982], [6.142, 2.805, 10.095], [10.441, 2.784, 5.827], [6.279, 2.517, 5.964], [1.749, 6.162, 6.313], [7.219, 9.412, 6.842], [8.988, 1.961, 7.913], [3.41, 0.072, 11.981], [9.615, 1.754, 12.281], [2.459, 2.173, 5.263], [8.832, 9.543, 6.943], [6.447, 4.321, 12.189], [4.486, 8.405, 11.03], [10.041, 7.883, 10.834], [2.064, 8.218, 12.26], [9.32, 8.074, 6.547], [2.61, 7.685, 8.632], [4.846, 8.746, 6.303], [6.202, 2.205, 7.563], [6.778, 5.261, 6.764], [8.561, 9.378, 14.305], [9.443, 6.507, 6.918], [0.108, 1.47, 9.837], [6.862, 1.752, 12.385], [1.699, 2.822, 7.754], [9.465, 6.393, 8.55], [7.808, 2.2, 5.512], [0.926, 8.661, 11.117], [5.889, 6.256, 10.568], [3.26, 8.761, 6.08], [0.527, 5.547, 10.819], [5.09, 1.649, 5.247], [9.194, 1.832, 6.289], [3.059, 1.565, 9.845], [3.554, 8.979, 12.218], [9.324, 9.931, 8.442], [8.397, 5.822, 10.974], [3.969, 6.852, 8.946], [2.619, 8.9, 7.558], [6.53, 4.688, 8.264], [0.591, 10.17, 11.558], [5.948, 2.879, 11.687], [3.077, 2.262, 8.39], [6.088, 8.315, 7.21], [6.265, 6.781, 6.719], [9.747, 6.368, 10.219], [1.719, 2.075, 11.957], [3.602, 1.123, 5.732], [4.361, 2.57, 11.995], [8.343, 5.433, 6.419], [1.749, 6.509, 7.92], [8.26, 10.108, 12.874], [7.113, 8.836, 14.879], [5.746, 3.326, 8.641], [9.246, 0.91, 9.131], [5.13, 7.472, 9.886], [5.972, 8.356, 8.842], [3.092, 10.142, 5.23], [4.138, 3.494, 8.49], [4.068, 2.697, 18.809], [0.255, 7.948, 20.747], [0.303, 9.7, 22.702], [9.034, 1.295, 17.849], [1.669, 9.698, 21.227], [1.627, 7.892, 16.893], [6.639, 0.844, 17.022], [6.918, 2.691, 21.245], [0.308, 7.934, 18.582], [5.507, 0.946, 20.757], [7.701, 2.638, 17.121], [0.837, 5.347, 16.761], [9.51, 4.442, 22.337], [10.426, 5.116, 13.829], [8.362, 9.696, 22.767], [0.249, 4.7, 18.674], [1.525, 0.672, 17.137], [8.029, 4.441, 20.958], [1.985, 6.493, 14.648], [6.918, 6.192, 21.245], [3.105, 9.696, 22.761], [8.364, 6.195, 22.767], [1.669, 2.697, 21.224], [4.607, 6.97, 15.742], [5.461, 7.937, 18.675], [4.03, 1.256, 16.747], [6.96, 7.91, 17.34], [6.921, 9.693, 21.241], [1.447, 9.589, 19.176], [6.617, 9.777, 19.118], [5.548, 2.691, 22.718], [5.502, 4.441, 20.759], [1.668, 6.198, 21.227], [2.784, 7.948, 20.943], [9.432, 6.268, 18.928], [8.033, 7.943, 20.954], [9.508, 7.944, 22.337], [5.146, 4.482, 18.548], [6.609, 6.117, 19.15], [5.504, 7.937, 20.758], [8.363, 2.691, 22.77], [9.51, 0.945, 22.336], [5.549, 6.19, 22.718], [2.904, 6.223, 16.552], [0.253, 4.447, 20.745], [5.286, 0.986, 18.535], [8.497, 2.808, 15.314], [8.901, 5.711, 15.674], [0.305, 2.697, 22.702], [2.592, 2.576, 17.191], [9.178, 4.018, 17.65], [4.251, 4.445, 22.339], [5.548, 9.694, 22.708], [0.004, 6.963, 15.35], [1.507, 6.239, 19.137], [2.786, 0.946, 20.941], [9.494, 7.825, 16.924], [4.251, 7.944, 22.339], [4.171, 6.409, 18.31], [9.476, 9.542, 18.746], [0.229, 0.709, 18.665], [2.782, 4.45, 20.943], [0.304, 6.195, 22.703], [8.062, 9.784, 17.316], [0.257, 0.951, 20.745], [4.253, 0.944, 22.337], [4.243, 9.518, 18.12], [1.203, 2.756, 18.864], [8.035, 0.944, 20.95], [8.034, 6.129, 17.493], [3.106, 2.697, 22.754], [3.106, 6.198, 22.758], [5.72, 7.628, 14.319], [6.606, 2.652, 19.026], [10.078, 3.936, 15.491], [8.968, 10.274, 15.578], [4.28, 8.764, 13.617], [6.586, 4.502, 17.129], [1.627, 5.333, 12.731], [9.699, 8.237, 14.072], [1.287, 2.965, 15.702], [3.575, 4.358, 16.941], [3.006, 9.836, 16.413]]}, "structure_after_r2SCAN": {"cell_angstrom": [10.5, 10.5, 28.0], "elements": "O Si Si O O Si Si O O Si O O O O O O Si Si O O O O O Si O O O O O Si O O Si Si Si O O O O O Si O Si O O Si O Si O O O O O O Si Si Si O Si O Si O O O O O Si Si Si O O O O O O O Hf O O Hf Hf O Hf O Hf O O Hf O O O Hf O O Hf O Hf O O Hf O O O O Hf O O O Hf Hf O O O Hf O Hf O Hf O O O Hf O Hf O Hf O O O Hf O O Hf O O Hf O Hf O O O Hf O O Sn O Sn O O O Bi O O O Bi", "tags": "01110110100100100000110011110000010110001101001101000110001101001101100012212112121121211212222111121122221221122221211121122112121112212211212211111111111", "positions_angstrom": [[3.617, 1.126, 7.363], [0.37, 1.16, 11.43], [8.142, 0.866, 11.924], [8.14, 0.79, 10.292], [2.63, 7.328, 5.537], [6.9, 5.726, 11.708], [3.198, 1.516, 11.436], [6.095, 4.151, 5.774], [6.572, 6.593, 13.021], [1.507, 3.139, 6.159], [9.418, 0.23, 5.99], [1.908, 8.435, 9.845], [2.141, 4.634, 5.92], [0.182, 6.115, 5.982], [6.116, 2.768, 10.078], [10.441, 2.784, 5.827], [6.279, 2.517, 5.964], [1.749, 6.162, 6.313], [7.219, 9.412, 6.842], [8.988, 1.961, 7.913], [3.467, 0.038, 11.977], [9.567, 1.651, 12.275], [2.459, 2.173, 5.263], [8.832, 9.543, 6.943], [6.485, 4.218, 12.162], [4.551, 8.364, 11.059], [10.152, 7.754, 10.839], [2.136, 8.221, 12.294], [9.32, 8.074, 6.547], [2.61, 7.685, 8.632], [4.846, 8.746, 6.303], [6.202, 2.205, 7.563], [6.778, 5.261, 6.764], [8.535, 9.045, 13.928], [9.443, 6.507, 6.918], [0.109, 1.41, 9.853], [6.768, 1.608, 12.318], [1.699, 2.822, 7.754], [9.465, 6.393, 8.55], [7.808, 2.2, 5.512], [0.989, 8.58, 11.156], [5.88, 6.185, 10.531], [3.26, 8.761, 6.08], [0.472, 5.345, 10.594], [5.09, 1.649, 5.247], [9.194, 1.832, 6.289], [3.045, 1.55, 9.836], [3.625, 8.944, 12.238], [9.324, 9.931, 8.442], [8.366, 5.856, 11.019], [3.969, 6.852, 8.946], [2.619, 8.9, 7.558], [6.53, 4.688, 8.264], [0.572, 10.076, 11.586], [5.918, 2.807, 11.667], [3.077, 2.262, 8.39], [6.088, 8.315, 7.21], [6.265, 6.781, 6.719], [9.724, 6.295, 10.2], [1.694, 1.977, 11.946], [3.602, 1.123, 5.732], [4.318, 2.564, 11.976], [8.343, 5.433, 6.419], [1.749, 6.509, 7.92], [8.243, 9.919, 12.592], [7.046, 8.72, 14.572], [5.746, 3.326, 8.641], [9.246, 0.907, 9.115], [5.149, 7.442, 9.886], [5.972, 8.356, 8.842], [3.092, 10.142, 5.23], [4.138, 3.494, 8.49], [3.586, 2.006, 18.093], [-0.19, 7.285, 20.004], [-0.141, 9.036, 21.959], [8.491, 0.706, 17.315], [1.225, 9.035, 20.484], [0.993, 7.255, 16.212], [6.175, 0.249, 16.31], [6.474, 2.028, 20.503], [-0.246, 7.297, 17.893], [5.062, 0.283, 20.014], [7.231, 2.039, 16.447], [0.369, 4.62, 16.079], [9.065, 3.779, 21.595], [10.182, 4.542, 13.195], [7.917, 9.032, 22.024], [-0.219, 4.017, 17.962], [1.095, 0.103, 16.464], [7.585, 3.778, 20.216], [1.66, 5.898, 14.154], [6.474, 5.529, 20.502], [2.66, 9.033, 22.019], [7.919, 5.532, 22.024], [1.224, 2.034, 20.482], [3.963, 6.793, 15.544], [4.936, 7.249, 17.894], [3.58, 0.589, 16.003], [6.364, 7.18, 16.401], [6.477, 9.03, 20.498], [0.975, 8.933, 18.432], [6.182, 9.048, 18.334], [5.104, 2.028, 21.975], [5.058, 3.778, 20.016], [1.223, 5.535, 20.484], [2.34, 7.285, 20.2], [9.0, 5.602, 18.282], [7.588, 7.28, 20.211], [9.064, 7.281, 21.594], [4.693, 3.771, 17.858], [6.207, 5.521, 18.387], [5.059, 7.274, 20.016], [7.918, 2.028, 22.028], [9.066, 0.282, 21.593], [5.104, 5.526, 21.975], [2.36, 5.615, 16.215], [-0.192, 3.783, 20.003], [4.794, 0.313, 17.795], [8.143, 2.101, 14.683], [8.504, 4.986, 14.959], [-0.139, 2.034, 21.96], [2.153, 1.921, 16.453], [8.615, 3.426, 17.067], [3.807, 3.782, 21.597], [5.103, 9.03, 21.965], [-0.404, 6.301, 14.717], [1.102, 5.572, 18.327], [2.342, 0.282, 20.198], [8.915, 7.085, 16.272], [3.807, 7.281, 21.597], [3.687, 5.658, 17.879], [9.002, 8.904, 18.073], [-0.237, 0.065, 17.935], [2.338, 3.787, 20.2], [-0.14, 5.532, 21.961], [7.624, 9.267, 16.639], [-0.187, 0.288, 20.002], [3.808, 0.281, 21.595], [3.751, 8.905, 17.469], [0.745, 2.116, 18.133], [7.59, 0.281, 20.208], [7.638, 5.4, 16.807], [2.661, 2.033, 22.011], [2.661, 5.535, 22.016], [5.55, 7.394, 14.484], [6.112, 2.034, 18.311], [9.7, 3.256, 14.668], [9.093, 9.77, 15.245], [4.328, 8.732, 13.658], [6.085, 3.847, 16.386], [1.551, 4.726, 12.345], [9.462, 7.768, 13.562], [0.916, 2.322, 14.904], [3.135, 3.752, 16.272], [2.496, 9.164, 15.714]]}, "run_times": ["melt and quench of 2 cells with the learned potential PET-MAD, 64 runs (155 atoms): 1,879 to 5,284 s each on 4 vCPUs (AMD EPYC, Intel Xeon).", "r²SCAN relaxation, 128 runs (155 atoms): 81 to 1,087 s each on 16 vCPUs (AMD EPYC, Intel Xeon).", "HSE06 single point, 4 runs (155 atoms): 502 to 830 s each on 16 vCPUs (AMD EPYC, Intel Xeon)."]}